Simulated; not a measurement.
{"formula": "WSi2", "space_group": "I4/mmm", "property": "dilute substitutional solute", "of": {"solute": "V"}, "method": {"name": "r²SCAN supercell, relaxed in a fixed cell and corrected for its strain", "program": "dft", "known_error": "In pure non-magnetic metals, plain r²SCAN missed 22 measured heats of solution by 0.13 eV on average and up to 0.5, 32 changes of volume by 0.6 Å³ and up to 3.8, with transition metals' the worst, and 18 bindings with a vacancy by 0.07 eV and up to 0.2, and all three heats at saturation were 0.3 to 0.7 eV too high; no compound was checked."}, "notes": ["One atom of V took the place of one of W or Si in a supercell of 60 atoms that repeats every 10.2 Å, and the atoms were relaxed in the fixed cell. Each of two unlike sites was calculated.", "No site between the atoms was calculated. Each relaxation kept its starting symmetry, so a lower form with less would have been missed. Zero-point motion and the entropy of vibrations are left out.", "The values leave out spin–orbit coupling."], "caution": "The crystal's structure or ground state is in some doubt; see the notes after the results.", "structure": {"cell": {"a": 3.212, "c": 7.803}, "sites": [["W", "2a", 0, 0, 0], ["Si", "4e", 0, 0, 0.3349]], "relaxed_in": "r²SCAN", "starting_structure": "a measured one from the Crystallography Open Database"}, "values": {"replaces": "W", "heat_of_solution_from_its_element_eV": -1.36, "chemical_potential_of_the_replaced_atom_for_that_heat_from_its_element_eV": -0.94, "heat_of_solution_at_saturation_eV": 0.03, "change_of_volume_Å3_per_solute_atom": -2.5}, "ground_state": {"method": "r²SCAN", "program": "dft", "energy_above_hull_meV_per_atom": 0, "magnetic_order": "none"}, "notes_on_the_results": {"notes": ["Its heat of solution on W is −1.36 eV, counted from bcc V (space group Im-3m), so dissolving it gives off heat. That is for the growth of the host that favours the solute most, with a chemical potential, counted from the element at 0 K, of −0.94 eV for W, in equilibrium with elemental Si. It would be 1.28 eV on Si, in the growth that favours each. So those differences aren't site preferences. In a growth in which the host is poorest in W, the V prefers the site of W to that of Si by 3.10 eV. In a growth in which the host is poorest in Si, the V prefers the site of W to that of Si by 1.73 eV. At saturation the heat on W is 0.03 eV, with chemical potentials, counted from the elements at 0 K, of −0.82 eV for V and −0.37 eV for W, in equilibrium with solid VSi₂ from the Materials Project. The higher that is, the less dissolves.", "Relaxing moves the nearest atoms: 10 Si by 0.04 Å inwards on average. By the cell's stress and the host's bulk modulus, each atom of V would shrink the crystal by 2.5 Å³, or 19% of a mean atom's volume. The V has next to no moment.", "The remaining notes are on the crystal's structure and ground state.", "Learned potentials relaxed some other structures of this formula and put them higher, and DFT didn't calculate them, so one may still be lower."]}, "run_times": {"this_property": ["Choice of a supercell: 3 s on 16 vCPUs (AMD EPYC).", "r²SCAN single point (3 atoms, 4,000 k-points): 46 s on 4 vCPUs (Intel Xeon 6975P-C).", "r²SCAN single point, 6 runs: from 13 s (3 atoms, 4,000 k-points) to 3.2 min (60 atoms, 200 k-points, spin-polarised) on 16 vCPUs (AMD EPYC), summing to 5.8 min.", "r²SCAN relaxation in a fixed cell, 7 runs (60 atoms, 3×3×3 k-mesh): from 15 s (4 steps) to 60 s (spin-polarised, 5 steps) on 16 vCPUs (AMD EPYC), summing to 3.7 min.", "Together these used 2.6 vCPU-hours.", "Its runs, timed or not, include those on the perfect crystal, but not any shared ones behind its elements' energies and its competing phases."]}}